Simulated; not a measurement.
{"formula": "CaAu3Ge2", "space_group": "C2/m", "property": "electric field gradients and quadrupole couplings", "method": {"name": "r²SCAN", "program": "dft", "known_error": "These runs use's own PAW data, which differ from the ground state's."}, "notes": ["The gradients are for atoms at rest. Vzz is the tensor's principal value of largest size. A coupling is the size of eQVzz/h, for the isotope's tabulated quadrupole moment Q (Stone, IAEA, INDC(NDS)-0833, 2021). A site's number counts its element's sites in the structure's order.", "Spin–orbit coupling is left out, which can move the gradients at and beside Au. In our tests it moved some heavy elements' by next to nothing, and Bi's in Bi₂Se₃ by over half."], "caution": "Some of these results are doubtful; see the notes after them.", "values": {"sites": {"Ca": {"Vzz_1e21_V_per_m2": 1.54, "asymmetry": 0.18, "isotope": "43Ca", "quadrupole_coupling_size_MHz": 1.52, "highest_NQR_line_MHz": 0.324}, "Au1": {"Vzz_1e21_V_per_m2": 14.2, "asymmetry": 0.8, "Vzz_axis": "at 88° to its shortest bond (to Ge)", "isotope": "197Au", "quadrupole_coupling_size_MHz": 187, "highest_NQR_line_MHz": 103}, "Au2": {"Vzz_1e21_V_per_m2": -15.6, "asymmetry": 0.09, "Vzz_axis": "towards a neighbouring Ge", "isotope": "197Au", "quadrupole_coupling_size_MHz": 206, "highest_NQR_line_MHz": 103}, "Au3": {"Vzz_1e21_V_per_m2": 10.9, "asymmetry": 0.72, "Vzz_axis": "towards a neighbouring Ge", "isotope": "197Au", "quadrupole_coupling_size_MHz": 144, "highest_NQR_line_MHz": 77.8}, "Ge1": {"Vzz_1e21_V_per_m2": -10.3, "asymmetry": 0.51, "isotope": "73Ge", "quadrupole_coupling_size_MHz": 48.9, "highest_NQR_line_MHz": 7.97}, "Ge2": {"Vzz_1e21_V_per_m2": 6.21, "asymmetry": 0.39, "isotope": "73Ge", "quadrupole_coupling_size_MHz": 29.4, "highest_NQR_line_MHz": 4.84}}}, "structure": {"cell": {"a": 16.114, "b": 4.502, "c": 6.836, "beta": 108.94}, "sites": [["Ca", "4i", 0.1238, 0, 0.1871], ["Au", "4i", 0.0637, 0, 0.7102], ["Au", "4i", 0.3132, 0, 0.0443], ["Au", "4i", 0.3572, 0, 0.4849], ["Ge", "4i", 0.226, 0, 0.6683], ["Ge", "4i", 0.4907, 0, 0.1922]], "relaxed_in": "r²SCAN", "starting_structure": "a calculated one from the Alexandria database"}, "ground_state": {"method": "r²SCAN", "program": "dft", "energy_above_hull_meV_per_atom": 59, "magnetic_order": "none"}, "notes_on_the_results": {"notes": ["By Löwdin's projections in the DFT code, Au1's d orbitals hold 9.65 electrons, and dxy + dx²−y² − (dxz + dyz)/2 − dz² is −0.09, with z along the axis of Vzz; Au2's d orbitals hold 9.66 electrons, and dxy + dx²−y² − (dxz + dyz)/2 − dz² is +0.07, with z along the axis of Vzz; Au3's d orbitals hold 9.61 electrons, and dxy + dx²−y² − (dxz + dyz)/2 − dz² is 0.00, with z along the axis of Vzz. These counts move charge from anions to cations, so they compare only between sites with like neighbours, and to about 0.03 electron. A positive imbalance makes Vzz more positive, but uneven p orbitals, which aren't counted, often outweigh it.", "The gradient at Au1, Au2 and Au3 is less sure than the known error says. Those of linear gold(I) were 11 to 38% too small, and those of square-planar gold(III) up to 1.9 mm/s off, most of all where the measured one is near zero.", "At Ca, Ge1 and Ge2, a coarser mesh of k-points may change the gradient by up to a quarter, or by 0.04 × 10²¹ V/m² where it is small.", "Where the asymmetry is near 1, Vzz's sign and axis say little.", "The remaining notes are on the crystal's structure and ground state.", "Another structure of this formula, one from Alexandria in space group C2/m too but with its atoms arranged differently, lies 10 meV per atom below the crystal."]}, "run_times": {"this_property": ["r²SCAN single point with electric field gradients (12 atoms, 960 k-points): 76 s on 16 vCPUs (Intel Xeon).", "r²SCAN single point with electric field gradients on a coarser k-mesh as a check (12 atoms, 432 k-points): 57 s on 4 vCPUs (Intel Xeon).", "r²SCAN single point (12 atoms, 432 k-points): 25 s on 16 vCPUs (AMD EPYC).", "Together these used 31 vCPU-minutes."]}}